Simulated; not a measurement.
{"formula": "GeSe2F5", "space_group": "C2/m", "property": "phonon spectrum", "method": {"name": "harmonic phonons by finite displacements in r²SCAN+rVV10", "program": "Our DFT code for the forces and phonopy 4.13 for the interpolation, with our own scripts for the force constants and sums", "known_error": "In our tests of r²SCAN, 11 of 136 crystals with a measured structure had an imaginary mode, and in 7 crystals whose lowest mode was at 20i to 73i cm⁻¹, VASP's lay within 9 cm⁻¹ of it."}, "notes": ["The force constants are from frozen waves at 6 distinct wavevectors, on a superlattice that is at least 7 Å across.", "The electrons are smeared by 0.15 eV, which weakens any anomaly that comes from the Fermi surface.", "The zone's boundary is listed only where a wave doubles the cell.", "In a metal an imaginary mode can depend on the functional: in our test on a compound without moments, one of about 70i cm⁻¹ in r²SCAN was a real 75 in PBEsol.", "The k-points can move a metal's low modes far: in our tests a denser mesh raised one by half in one metal, and made a large imaginary one real in another.", "The dispersion's lines are in the reciprocal axes of the conventional cell, and run from Γ up to the wave that doubles the primitive cell. A point with * is interpolated, which is least sure for the lowest branches, and can make a real mode imaginary. On a superlattice under 10 Å across, a low mode with * can be off by half or more, as one was in our test of HfVGe.", "A negative frequency is an imaginary one.", "Wavevectors q are in the reciprocal axes of the conventional cell."], "caution": "Some of these results are doubtful; see the notes after them.", "structure": {"cell": {"a": 11.262, "b": 3.668, "c": 6.197, "beta": 94.84}, "sites": [["Ge", "2a", 0, 0, 0], ["Se", "4i", 0.2857, 0, 0.6095], ["F", "2b", 0, 0.5, 0], ["F", "4i", 0.021, 0, 0.7233], ["F", "4i", 0.1575, 0, 0.0686]], "relaxed_in": "r²SCAN+rVV10", "starting_structure": "a calculated one from the Alexandria database"}, "values": {"has_imaginary_modes": true, "most_imaginary_frequency_cm-1": -102, "most_imaginary_at": "q = (1/2, 1/2, 0)", "highest_frequency_cm-1": 714, "optical_frequencies_at_gamma_cm-1": [49, 57, 67, 87, 89, 180, 188, 208, 219, 233, 238, 246, 307, 318, 322, 345, 521, 600, 638, 653, 687], "frequencies_at_zone_boundary_cm-1": {"q = (1/2, 1/2, 0)": [-102, -51, 15, 26, 78, 97, 107, 121, 123, 186, 214, 216, 230, 305, 305, 309, 315, 339, 427, 499, 565, 606, 682, 714], "q = (1/2, 1/2, 1/2)": [-100, -48, 22, 22, 70, 98, 112, 120, 126, 187, 215, 216, 230, 304, 305, 311, 315, 338, 427, 495, 548, 606, 697, 712], "q = (1, 0, 1/2)": [18, 26, 36, 42, 68, 71, 79, 94, 185, 189, 210, 221, 225, 237, 249, 308, 324, 334, 343, 499, 618, 631, 653, 705], "q = (0, 0, 1/2)": [26, 33, 48, 51, 62, 64, 85, 103, 182, 190, 210, 221, 228, 236, 249, 297, 330, 332, 342, 507, 605, 632, 653, 705], "q = (1, 0, 0)": [35, 38, 47, 50, 60, 64, 68, 98, 189, 190, 208, 219, 222, 236, 252, 299, 329, 337, 339, 513, 626, 636, 653, 688]}, "dispersion_cm-1": {"(ζ, 0, 0)": {"ζ = 0": [0, 0, 0, 49, 57, 67, 87, 89, 180, 188, 208, 219, 233, 238, 246, 307, 318, 322, 345, 521, 600, 638, 653, 687], "ζ = 1/4*": [12, 16, 19, 47, 58, 67, 81, 94, 181, 189, 208, 220, 231, 237, 248, 304, 322, 323, 344, 520, 604, 638, 653, 687], "ζ = 1/2*": [22, 31, 33, 46, 58, 65, 75, 98, 184, 189, 208, 221, 226, 236, 250, 301, 325, 329, 342, 516, 613, 638, 653, 687], "ζ = 3/4*": [31, 37, 42, 50, 61, 62, 70, 99, 187, 190, 208, 221, 222, 236, 252, 299, 327, 334, 340, 514, 622, 637, 653, 687], "ζ = 1": [35, 38, 47, 50, 60, 64, 68, 98, 189, 190, 208, 219, 222, 236, 252, 299, 329, 337, 339, 513, 626, 636, 653, 688]}, "(0, ζ, 0)": {"ζ = 0": [0, 0, 0, 49, 57, 67, 87, 89, 180, 188, 208, 219, 233, 238, 246, 307, 318, 322, 345, 521, 600, 638, 653, 687], "ζ = 1/4*": [-33, 25, 34, 39, 75, 77, 111, 114, 140, 170, 188, 230, 265, 274, 280, 316, 320, 342, 343, 512, 590, 600, 684, 694], "ζ = 1/2*": [-103, -53, 7, 32, 75, 99, 106, 121, 123, 187, 213, 218, 230, 301, 309, 309, 315, 338, 427, 499, 565, 606, 682, 714], "ζ = 3/4*": [-39, 18, 41, 46, 48, 83, 107, 126, 135, 170, 197, 234, 263, 268, 282, 325, 326, 337, 345, 507, 590, 618, 685, 694], "ζ = 1": [35, 38, 47, 50, 60, 64, 68, 98, 189, 190, 208, 219, 222, 236, 252, 299, 329, 337, 339, 513, 626, 636, 653, 688]}, "(0, 0, ζ)": {"ζ = 0": [0, 0, 0, 49, 57, 67, 87, 89, 180, 188, 208, 219, 233, 238, 246, 307, 318, 322, 345, 521, 600, 638, 653, 687], "ζ = 1/8*": [9, 14, 27, 48, 55, 66, 83, 95, 181, 189, 208, 220, 232, 237, 247, 304, 320, 323, 345, 519, 600, 637, 653, 690], "ζ = 1/4*": [17, 28, 43, 50, 56, 63, 79, 101, 181, 189, 209, 220, 231, 236, 248, 300, 324, 326, 345, 514, 602, 634, 653, 697], "ζ = 3/8*": [23, 37, 40, 56, 58, 67, 79, 104, 182, 190, 210, 221, 229, 236, 249, 298, 329, 330, 344, 509, 604, 633, 653, 703], "ζ = 1/2": [26, 33, 48, 51, 62, 64, 85, 103, 182, 190, 210, 221, 228, 236, 249, 297, 330, 332, 342, 507, 605, 632, 653, 705]}}, "density_of_states": {"bin_width_cm-1": 40, "percent_of_modes": [9, 10, 9, 5, 7, 9, 5, 9, 10, 1, 1, 0, 4, 1, 2, 6, 1, 7], "percent_imaginary": 4.1}, "mean_frequency_cm-1": null, "zero_point_energy_meV_per_atom": null, "vibrational_entropy_J_per_K_mol_atoms": null, "isochoric_heat_capacity_J_per_K_mol_atoms": null}, "ground_state": {"method": "r²SCAN+rVV10", "program": "our DFT code", "energy_above_hull_meV_per_atom": 32, "magnetic_order": "none"}, "notes_on_the_results": {"notes": ["The imaginary modes weren't calculated again with more k-points, although too few can make one where the bands are steep.", "There are imaginary modes at 2 of the 6 wavevectors that were calculated. The lowest calculated mode is 102i cm⁻¹ at q = (1/2, 1/2, 0). It has 99% of its kinetic energy on F. F moves furthest. So the crystal, as calculated, would distort at 0 K, unless zero-point motion prevents it. Heat can make such a structure stable, which harmonic phonons can't show.", "The sums over the modes don't count as values, since they need every mode to be real. With every imaginary mode, which is 4.1% of all, taken as a real one of the same size, the sums over the zone give a mean frequency of 270 cm⁻¹, a zero-point energy of 50.3 meV per atom, and at 298 K an entropy of 30.7 and a heat capacity of 20.8 J/(K·mol of atoms). The lowest gap in the spectrum runs from 427 to 495 cm⁻¹.", "It's calculated as a metal, without LO–TO splitting, so if the real crystal has a gap, the top of each band of modes may be too low.", "The remaining notes are on the crystal's structure and ground state.", "The crystal's relaxation began in space group P-1 with 8 atoms in the primitive cell, and ended within 0.03 Å of the higher symmetry of space group C2/m.", "In our runs, under 1% of the halogen-rich crystals that began from a measured structure were metals without moments. So the real crystal may distort, split its valences or take moments, and have a gap, though HSE06 seldom opened one in such a metal's own structure."]}, "run_times": {"this_property": ["Our DFT code, r²SCAN+rVV10 single point, 75 runs: from 14 s (8 atoms, 720 k-points) to 41 s (16 atoms, 360 k-points) on 16 vCPUs (AMD EPYC), summing to 37 min.", "phonopy, phonon spectrum and thermal properties from given force constants (8 atoms): 2 s on 4 vCPUs (AMD EPYC).", "phonopy, phonon density of states from given force constants (8 atoms): 2 s on 4 vCPUs (AMD EPYC).", "phonopy, phonon dispersion from given force constants (8 atoms): 2 s on 4 vCPUs (AMD EPYC).", "Together these used 9.9 vCPU-hours."]}}